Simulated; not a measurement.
{"formula": "W2Co21B6", "space_group": "Fm-3m", "property": "optical response and colour of a metal", "method": {"name": "r²SCAN", "program": "dft", "known_error": "In our tests on 21 metals, its reflectance near 633 nm missed the measured one by 4 percentage points in the median, but by 19 to 28 in copper, TiN and AuAl₂, and in an earlier test by 38 in VN."}, "notes": ["The spectrum is that of independent particles, without local fields or spin–orbit coupling. The free electrons' damping isn't calculated, but taken as 0.1 eV. The transitions between bands are smeared by 0.1 eV, and their lifetimes, which would smooth peaks and dips, are left out.", "A reflectance is a flat surface's at normal incidence, and the colour is that of its mirror reflection in daylight. They and ε are means over polarisations. The film is free-standing and has that mean ε, and the sunlight is AM1.5G. The sphere is far smaller than the wavelength, and a value for a range is a mean over photon energy.", "These are the figures of the magnetic order that is given, and can change much with that order. The plasma energy and colour can be far off if the moments are false.", "The lowest plasmon is taken as the first energy at which ε₁ rises through zero with an ε₂ under 2, or under 5 if that zero is sharp. The strongest peak of energy loss can lie far higher. Over 8 eV ε₁ often grazes zero, so the plasmon can be many eV wide, and another zero could have counted. Its energy hasn't been tested against measurement.", "The remaining notes are on the crystal's structure and ground state.", "r²SCAN puts the magnetic metals Cr, Fe and Co too low in energy beside many of their compounds, so one that has been made can seem unstable, most of all where that element is among its competing phases.", "r²SCAN can give a metal moments that are too large, or that the real one lacks, and can choose the wrong order."], "values": {"unscreened_plasma_energy_of_free_electrons_eV": 2.5, "lowest_plasmon_eV": 22.27, "interband_onset_eV": null, "reflectance_percent": {"450 nm": 55, "550 nm": 57, "633 nm": 60, "650 nm": 60}, "permittivity_at_633_nm": {"ε1": -0.97, "ε2": 28}, "interband_ε2": {"0.5 eV": 72, "0.75 eV": 54, "1 eV": 51, "1.25 eV": 42, "1.5 eV": 35, "2 eV": 27, "3 eV": 19, "5 eV": 9.1}, "plasmonic_quality_−ε1/ε2_at_633_nm": 0.03, "colour_CIELAB": {"L*": 80, "a*": 1, "b*": 3, "C*": 3}, "sunlight_absorbed_by_an_opaque_piece_percent": 39, "daylight_through_a_10_nm_film_percent": 17, "absorption_of_a_small_sphere_in_water_um2_per_um3": {"400 to 700 nm": 12, "700 to 1350 nm": 3.7}, "mean_interband_ε2_from_800_to_2500_nm": 49}, "structure": {"cell": {"a": 10.405}, "sites": [["W", "8c", 0.25, 0.25, 0.25], ["Co", "4a", 0, 0, 0], ["Co", "32f", 0.3822, 0.3822, 0.3822], ["Co", "48h", 0, 0.1713, 0.1713], ["B", "24e", 0.275, 0, 0]], "relaxed_in": "r²SCAN", "starting_structure": "a measured one from the Crystallography Open Database"}, "ground_state": {"method": "r²SCAN", "program": "dft", "energy_above_hull_meV_per_atom": 23, "magnetic_order": "ferromagnetic"}, "notes_on_the_results": {"notes": ["The DFT code found the electrons' ground state again for the spectrum, with its own PAW datasets, at the structure that an earlier build had relaxed. Since the spectrum nears the absorption edge of a shell in those datasets' cores, the DFT code then generated new datasets on the fly, with more valence electrons, and repeated the SCF. The spectrum is from those. The spectrum's ε₁ includes, at each photon energy, the part from the empty bands above those that are summed, and from the atoms' cores where their datasets allow that.", "The mean ε₁ first rises through zero at 0.58 eV, but with an ε₂ of 64 that is too damped to count as a plasmon. The lowest zero that is sharp, or has little loss, is the plasmon at 22.27 eV.", "The mean ε₂ of the transitions between bands is already over 1 at 0.3 eV, the lowest energy that is looked at, so no onset is given. A clear window, in which it stays under 1 just above the plasmon, is looked for only where the plasmon lies under 5 eV.", "The absorption of a small sphere of it in water has no strong, clear peak between 0.5 and 5 eV, but rises to 59 μm² per μm³ by 5 eV. The sphere's plasmon needs ε₁ near −3.5 and a small ε₂.", "ε₁ only grazes zero at the plasmon of 22.27 eV, so a small change in ε₁ would remove that crossing. At energies just above the plasmon it stays under 0.03, and it turns negative again at 22.60 eV. Its widest positive stretch after that is from 22.61 eV to the spectrum's end, at 24.00 eV."]}, "run_times": {"this_property": ["r²SCAN single point with independent-particle optics (29 atoms, 7×7×7 k-mesh, 224 empty bands, k·p interpolation between the k-points, spin-polarised): 6.9 min on 16 vCPUs (Intel Xeon)."]}}